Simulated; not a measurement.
{"formula": "K2TiF6", "space_group": "P-3m1", "property": "spin–orbit splittings at the band edges", "method": {"name": "r²SCAN with spin–orbit coupling", "program": "dft", "known_error": "In our tests on 11 semiconductors with no atom heavier than tellurium, r²SCAN's split-off energies were typically 5% under the measured ones (in Carrier and Wei, arXiv:cond-mat/0403409), while its gaps are usually too narrow, and its spin splittings have had only one test against measurement (Sakano et al., arXiv:1205.3005)."}, "notes": ["The bands, and so the gap, were made self-consistent with spin–orbit coupling, with no atom moved.", "The crystal has an inversion, which with time reversal keeps every level twofold, so no band's spins are split.", "Coordinates of k are in the reciprocal axes of the conventional cell.", "The remaining notes are on the crystal's structure and ground state.", "The gap of a halide in r²SCAN is typically 25 to 35% too narrow, by our tests."], "caution": "The crystal's structure or ground state is in some doubt; see the notes after the results.", "structure": {"cell": {"a": 5.7, "c": 4.603}, "sites": [["K", "2d", "1/3", "2/3", 0.2998], ["Ti", "1a", 0, 0, 0], ["F", "6i", 0.1576, 0.8424, 0.7735]], "relaxed_in": "r²SCAN", "starting_structure": "a measured one from the Crystallography Open Database"}, "values": {"r²SCAN_gap_without_the_coupling_eV": 5.47, "r²SCAN_gap_with_the_coupling_eV": 5.47, "valence_top_at": "near k = (0, 0.25, 0.33)", "conduction_bottom_at": "Γ", "valence_spin_splitting_meV": 0, "valence_spin_splitting_coefficient_α_eV_Å": 0, "conduction_spin_splitting_meV": 0, "conduction_spin_splitting_coefficient_α_eV_Å": 0}, "ground_state": {"method": "r²SCAN", "program": "dft", "energy_above_hull_meV_per_atom": 0, "magnetic_order": "none"}, "notes_on_the_results": {"notes": ["Without the coupling, the conduction edge at Γ has three levels within 58 meV. With it, the second pair of levels there lies 52 meV higher than the first, and the third 78 meV higher. The closest fit to one threefold level has a split-off energy of 34 meV, with the reverse of the coupling's sign in p orbitals. That doesn't count as a value, since unrelated levels can fit so small an energy by chance.", "Without the coupling, the valence edge isn't a threefold level that lies clear of the other bands, so it gets no split-off energy.", "The remaining notes are on the crystal's structure and ground state.", "Learned potentials relaxed some other structures of this formula and put them higher, and DFT didn't calculate them, so one may still be lower."]}, "run_times": {"this_property": ["r²SCAN+SOC single point with band energies (9 atoms, 80 k-points, with a search for the band edges over many further k-points): 7 s on 16 vCPUs (AMD EPYC)."]}}